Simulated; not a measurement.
{"step": "Hf(CH3O)(MeCp)2* → Hf(CH3O)(MeCp)* + (MeCp)*", "abbreviations": {"MeCp": "methylcyclopentadienyl, C6H7"}, "face": "HfSi(210)", "about": "Part of a network of reactions for the thermal atomic layer deposition of HfSi on itself. The slab was cut from the crystal at rev-vdW-DF2's lattice (a = 6.878, b = 3.778, c = 5.234 Å), and is 6.0 Å thick, with its lowest 42% of atoms held and Si outermost. In rev-vdW-DF2 it had the lowest surface energy of 39 endings of 9 low-index faces that aren't polar, each in its smallest cell, at chemical potentials midway between those of the film's equilibria with its two neighbouring solids. In rev-vdW-DF2's tests of this slab with Cl, CO and an adatom, a finer k-mesh than the energies' moved an energy of adsorption by up to 0.004 eV (0.2%), a wider cell (where the site was the same) by 0.009 eV (0.5%), and more held layers by 0.07 eV (4.1%), where the percentages are of those energies' mean size.", "method": "Plane-wave PAW DFT in our DFT code. rev-vdW-DF2 made the structures and vibrations, from starts that learned potentials proposed, and r²SCAN+rVV10, optB88-vdW and RPBE are single points on those structures. optB88-vdW is close kin to rev-vdW-DF2, so their agreement shows little, and RPBE has no dispersion, so it binds large fragments too weakly. A star marks what is adsorbed. Each fragment is alone in its cell on a clean face, where a film that grows is crowded and rough. Energies are electronic, with no zero-point energy unless they say so. The slab is Hf48Si48, with its lowest 40 atoms held, in a cell of 2.14 nm² by 25 Å, with a dipole correction. Its k-mesh is 2×2 shifted for structures and 2×2 shifted for energies, which are extrapolated from a Gaussian smearing of 0.2 eV. Each energy had a search for lower electronic states. rev-vdW-DF2's also tested for a magnet, and the other methods have spin only where it found one. Wavenumbers are with the slab held still, so by the reduced mass the stretch of a bond to one of its atoms is too low, by up to about half where that atom is much the lighter. Reactants and products are each at their lowest found, and apart, from runs that aren't among those timed here. Atoms count as bonded within 1.22 times the sum of their covalent radii plus 0.1 Å, and hollows of different stacking aren't told apart.", "search": "The learned potential PET-MAD began 32 scans, and refined the lowest. Another learned potential climbed from 32 copies of the lowest tops. DFT tried 1 of the lowest paths, and a lower one may exist. Moves between sites and conformers are taken to be faster than the step. One calculator jumped between all these structures, which is the likely cause of any warning on its trajectory's energy.", "known_errors": ["Against 15 barriers of small molecules on Ru, Rh, Ir and NiAl, derived from measurements (three are those of functionals that match molecular beams, one of them RPBE), the mean absolute error was 0.41 eV (46% of the mean size) in rev-vdW-DF2, 0.50 (55%) in r²SCAN+rVV10, 0.35 (39%) in optB88-vdW and 0.16 (18%) in RPBE. On average rev-vdW-DF2 put the 7 from the gas 0.56 eV (77%) too low, the 5 splittings on the surface 0.29 eV (31%) too low and the 3 recombinations 0.28 eV (22%) too high. In rev-vdW-DF2, 29 differences between them of over 0.2 eV (0.87 on average) were 58% off, and 86% had the right sign. So rev-vdW-DF2 missed our pass mark (0.2 eV and 25%, with differences under 50% off and 85% right in sign). RPBE met it. Trends between faces are barely tested. No measured case had a halogen, a precursor or a large ligand, or was on Mo or a silicide.", "In all 26 whole reactions that were checked against tabulated enthalpies (of metal halides, carbonyls and RuO₄), all four methods put the way from the gaseous precursor to the film too far uphill, by a mean 1.6 to 1.9 eV a molecule (47% to 57% of the mean size). Their spread doesn't show this error, and how it's shared among the steps is unknown.", "A random 162 steps were searched again on PET-MAD alone, about three times as hard and from another seed. In rev-vdW-DF2 its top was over 0.1 eV lower (about 14% of a typical barrier) in 24, and that much higher in 11. Only 10 of the lower ones were converged saddles that lead to the products, and those were at most 0.5 eV lower.", "As a test of the program alone, VASP made r²SCAN+rVV10 single points on the same structures for 1099 steps of smaller fragments without spin. Its barriers differed from our DFT code's by a mean 0.004 eV (0.6% of their mean size), and by at most 0.03."], "outcome": "The top is a saddle that was converged on DFT's forces, with a negative curvature along its mode. DFT relaxations from its two sides gave the structures before and after it. Those could stop at 0.05 eV/Å, so either may be a shelf and no true minimum. It's the highest point of a path of several stages, not all of which DFT followed. An earlier saddle, 0.05 eV lower in rev-vdW-DF2, changes how the reactants are bound, and this top is from a further search that began beyond it.", "top_above_the_reactants_eV": {"r²SCAN+rVV10": 0.73, "optB88-vdW": 0.69, "RPBE": 0.74}, "reaction_energy_eV": {"rev-vdW-DF2": -0.37, "r²SCAN+rVV10": -0.23, "optB88-vdW": -0.26, "RPBE": -0.44, "range": "0.21 eV, 65% of their mean size (0.14 eV without RPBE)", "signs": "agree"}, "rates": {"about": "By transition-state theory, at kT/h over the highest in free energy of the top and the two sides, with no tunnelling, diffusion or count of equivalent paths. Where two fragments meet, a constant is per site, and is to be multiplied by both coverages. The adsorbate's atoms vibrate harmonically on a rigid slab, with imaginary modes and those under 50 cm⁻¹ raised to that, which understates the entropy of what is loosely bound.", "°C": [200, 300, 400], "forward": {"rev-vdW-DF2_zero_point_change_to_the_top_eV": -0.08, "rev-vdW-DF2_prefactor_over_the_top_at_300_°C_per_s": "1.2e+13", "log10_rate_constant_per_s": {"rev-vdW-DF2": [7.1, 8.2, 9.0], "r²SCAN+rVV10": [6.1, 7.3, 8.3], "optB88-vdW": [6.6, 7.7, 8.6], "RPBE": [6.0, 7.3, 8.2], "range": [1.1, 0.9, 0.8], "range_without_RPBE": [1.0, 0.9, 0.7]}}, "backward": {"rev-vdW-DF2_zero_point_change_to_the_top_eV": -0.05, "rev-vdW-DF2_prefactor_over_the_top_at_300_°C_per_s": "8.4e+11", "log10_rate_constant_per_s": {"rev-vdW-DF2": [1.8, 3.5, 4.8], "r²SCAN+rVV10": [2.2, 3.9, 5.1], "optB88-vdW": [2.3, 4.0, 5.2], "RPBE": [-0.1, 2.0, 3.5], "range": [2.4, 2.0, 1.7], "range_without_RPBE": [0.5, 0.5, 0.4]}}}, "in_rev-vdW-DF2": {"apart": {"Hf(CH3O)(MeCp)2*": "Hf to 1 Hf and 1 Si; O to 1 Hf", "Hf(CH3O)(MeCp)*": "Hf to 4 Hf and 2 Si; O to 1 Hf", "(MeCp)*": "C to 1 Hf (×5)"}, "along_the_path": {"before": {"eV_against_the_top_on_the_structures_mesh": -0.35, "parting_Hf1–C11_Å": 2.51, "bonded": "Hf to 3 Hf and 2 Si; C to 1 Hf (×2); H to 1 Hf; O to 1 Hf"}, "top": {"eV_against_the_top_on_the_structures_mesh": 0.0, "parting_Hf1–C11_Å": 2.81, "bonded": "Hf to 3 Hf and 2 Si; C to 1 Hf (×3); H to 1 Hf; O to 1 Hf"}, "after": {"eV_against_the_top_on_the_structures_mesh": -0.85, "parting_Hf1–C11_Å": 4.02, "bonded": "Hf to 3 Hf and 2 Si; C to 1 Hf (×5); O to 1 Hf"}}, "at_the_top": {"bonds_to_the_slab_Å": {"Hf1–Si(s)": [2.66, 2.72], "Hf1–Hf(s)": [3.18, 3.6, 3.68], "C6–Hf(s)": [2.62], "C7–Hf(s)": [2.51], "C26–Hf(s)": [2.82], "H27–Hf(s)": [2.31], "O32–Hf(s)": [2.17]}, "own_bonds_Å": {"C2–C6": 1.5, "C6–C7": 1.44, "C7–C9": 1.42, "Hf1–C11": 2.81, "C9–C11": 1.42, "Hf1–H12": 2.31, "C6–C13": 1.42, "C11–C13": 1.42, "Hf1–C19": 2.54, "C15–C19": 1.5, "Hf1–C20": 2.54, "C19–C20": 1.42, "Hf1–C22": 2.52, "C20–C22": 1.42, "Hf1–C24": 2.48, "C22–C24": 1.41, "Hf1–C26": 2.47, "C19–C26": 1.44, "C24–C26": 1.44, "Hf1–O32": 2.09, "C28–O32": 1.43}, "bader_charge_e": -0.14, "bader_charges_e": {"Hf1": 1.75, "C2": 0.03, "C6": -0.15, "C7": -0.21, "C9": -0.1, "C11": -0.19, "C13": -0.09, "C15": 0.02, "C19": -0.12, "C20": -0.16, "C22": -0.13, "C24": -0.17, "C26": -0.28, "C28": 0.48, "O32": -1.21}, "work_function_eV": {"clean": 4.4, "with_it": 3.58}, "d_band_centre_of_the_bonded_atoms_when_clean_eV": 1.39, "largest_move_of_a_slab_atom_Å": 0.44, "wavenumbers_cm-1": "70i 41 56 59 66 79 90 101 113 128 137 146 151 172 175 188 191 205 208 267 278 300 321 330 336 345 394 566 584 586 592 621 622 695 741 783 790 811 818 825 862 874 884 905 933 946 952 988 996 1008 1015 1016 1030 1035 1037 1056 1127 1149 1176 1205 1216 1219 1318 1322 1339 1357 1364 1368 1379 1391 1415 1424 1425 1430 1440 1441 1441 1455 1460 2838 2902 2909 2922 2940 2961 2971 2977 2989 3001 3020 3106 3112 3112 3132 3134 3152", "structure_Å": "Hf1 0.00 0.00 1.69; C2 -4.07 -4.49 2.77; H3 -3.32 -5.23 2.46; H4 -5.01 -4.71 2.24; H5 -4.27 -4.62 3.85; C6 -3.60 -3.09 2.50; C7 -4.43 -1.92 2.38; H8 -5.52 -1.91 2.37; C9 -3.61 -0.77 2.51; H10 -3.96 0.26 2.50; C11 -2.29 -1.21 2.79; H12 -1.54 -0.59 3.31; C13 -2.28 -2.63 2.73; H14 -1.43 -3.28 2.90; C15 1.21 -2.87 3.55; H16 2.16 -3.29 3.92; H17 0.96 -3.42 2.63; H18 0.44 -3.07 4.31; C19 1.36 -1.40 3.31; C20 0.76 -0.36 4.08; H21 0.05 -0.52 4.89; C22 1.30 0.88 3.66; H23 1.04 1.86 4.07; C24 2.21 0.64 2.62; H25 2.84 1.38 2.12; C26 2.24 -0.78 2.37; H27 3.09 -1.31 1.89; C28 -1.22 2.78 2.89; H29 -0.41 3.52 2.97; H30 -1.34 2.25 3.85; H31 -2.16 3.31 2.66; O32 -0.94 1.86 1.84; Si(s) 0.41 -0.03 -0.94; Hf(s) -0.38 -2.62 -0.87; Hf(s) 2.63 -1.35 -0.37; Hf(s) -1.04 2.27 -0.29; Si(s) -1.91 -0.34 -0.22; Hf(s) -3.70 -2.29 0.01"}}, "notes": ["Whatever has over nine atoms other than H is in a wider cell than the rest. Each energy is taken against its own cell's clean slab."], "run_times": ["a search for a fragment's poses with the learned potential PET-MAD (128 atoms): 1,168 s on 16 vCPUs (Intel Xeon).", "a search for a step's saddles with the learned potential PET-MAD, 2 runs (128 atoms): 3,348 to 5,863 s each on 16 vCPUs (AMD EPYC).", "rev-vdW-DF2 search for a saddle and its ends in our DFT code, with the learned potential PET-MAD choosing the steps, 2 runs (128 atoms): 2,753 to 3,428 s each on 16 vCPUs (Intel Xeon).", "rev-vdW-DF2 relaxation of a slab in our DFT code (96 atoms): 89 s on 16 vCPUs (AMD EPYC).", "rev-vdW-DF2 single point on a slab in our DFT code, with a search for lower electronic states, 3 runs (96 to 128 atoms): 130 to 385 s each on 16 vCPUs (AMD EPYC, Intel Xeon).", "r²SCAN+rVV10 single point on a slab in our DFT code, with a search for lower electronic states, 2 runs (96 to 128 atoms): 282 to 327 s each on 16 vCPUs (AMD EPYC, Intel Xeon).", "optB88-vdW single point on a slab in our DFT code, with a search for lower electronic states, 2 runs (96 to 128 atoms): 85 to 138 s each on 16 vCPUs (AMD EPYC, Intel Xeon).", "RPBE single point on a slab in our DFT code, with a search for lower electronic states, 2 runs (96 to 128 atoms): 66 to 101 s each on 16 vCPUs (AMD EPYC, Intel Xeon).", "searches for saddles and their ends with a learned potential, and not DFT (128 atoms): 20 s on one shared H100.", "rev-vdW-DF2 force constants of an adsorbate by finite differences in our DFT code, 6 runs (128 atoms): 1,210 to 4,714 s each on 16 vCPUs (AMD EPYC, Intel Xeon)."]}